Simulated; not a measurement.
{"formula": "Fe2HBr6", "space_group": "P-1", "property": "altermagnetism and spin splitting", "method": {"name": "r²SCAN+U+rVV10 (U = 2.5 eV on Fe)", "program": "dft", "known_error": "Its classing of a given order agreed with a second analysis for all 137 antiferromagnets in our tests, so it is as sure as the calculated order and structure."}, "notes": ["These values belong to the calculated collinear order, which may well not be the real one, and another order would have others.", "The remaining notes are on the crystal's structure and ground state.", "In our tests on five chlorides and bromides, the gap in r²SCAN with a U was up to 1.5 eV too narrow.", "r²SCAN+U+rVV10 can choose the wrong magnetic order, or give one to a crystal that really has none.", "With a U, an order of the d orbitals can distort a crystal far more than it really does."], "caution": "The crystal's structure or ground state is in some doubt; see the notes after the results.", "structure": {"cell": {"a": 6.718, "b": 8.725, "c": 8.884, "alpha": 84.85, "beta": 83.89, "gamma": 83.8}, "sites": [["Fe", "2i", 0.1882, 0.1292, 0.2844], ["Fe", "2i", 0.3077, 0.7203, 0.894], ["H", "2i", 0.2553, 0.7676, 0.2674], ["Br", "2i", 0.1318, 0.6354, 0.1244], ["Br", "2i", 0.1344, 0.9558, 0.7909], ["Br", "2i", 0.138, 0.293, 0.479], ["Br", "2i", 0.3585, 0.5434, 0.7165], ["Br", "2i", 0.3613, 0.8633, 0.3601], ["Br", "2i", 0.3758, 0.2097, 0.038]], "relaxed_in": "r²SCAN+U+rVV10 (U = 2.5 eV on Fe)", "starting_structure": "a calculated one from the Alexandria database"}, "values": {"is_altermagnet": false, "largest_spin_moment_within_a_sphere_μB": 3.83}, "ground_state": {"method": "r²SCAN+U+rVV10", "program": "dft", "energy_above_hull_meV_per_atom": 88, "magnetic_order": "antiferromagnetic", "kind_of_order_is_decided_in_this_method": false}, "notes_on_the_results": {"notes": ["In the calculated order, spins are opposed in all of the Fe1–Fe2 pairs at 3.89 Å and in all of the Fe2–Fe2 pairs at 4.75 Å. An element's sites are numbered as they come in the structure. The real crystal's pattern can be another.", "It isn't an altermagnet, since a translation takes one spin's atoms to the other's, which makes the two spins' bands the same at every k-point. None of the orders that were searched is one.", "The remaining notes are on the crystal's structure and ground state.", "The crystal's relaxation began in space group C2/c with 18 atoms in the primitive cell, and didn't keep that symmetry.", "The magnetic order is undecided, since the lowest states are too close to rank with confidence.", "The gap depends on the order: in r²SCAN+U+rVV10 and on the same k-points, another state, with a net moment of 1.0 μB per formula unit, has a gap that is 0.07 eV narrower."]}}